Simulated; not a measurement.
{"formula": "HfTi2Al", "space_group": "Cmcm", "property": "optical response and colour of a metal", "method": {"name": "r²SCAN", "program": "dft", "known_error": "In our tests on 21 metals, its reflectance near 633 nm missed the measured one by 4 percentage points in the median, but by 19 to 28 in copper, TiN and AuAl₂, and in an earlier test by 38 in VN."}, "notes": ["The spectrum is that of independent particles, without local fields or spin–orbit coupling. The free electrons' damping isn't calculated, but taken as 0.1 eV. The transitions between bands are smeared by 0.1 eV, and their lifetimes, which would smooth peaks and dips, are left out.", "A reflectance is a flat surface's at normal incidence, and the colour is that of its mirror reflection in daylight. They and ε are means over polarisations. The film is free-standing and has that mean ε, and the sunlight is AM1.5G. The sphere is far smaller than the wavelength, and a value for a range is a mean over photon energy.", "These are the figures of the magnetic order that is given, and can change much with that order. The plasma energy and colour can be far off if the moments are false.", "The lowest plasmon is taken as the first energy at which ε₁ rises through zero with an ε₂ under 2, or under 5 if that zero is sharp. The strongest peak of energy loss can lie far higher. Over 8 eV ε₁ often grazes zero, so the plasmon can be many eV wide, and another zero could have counted. Its energy hasn't been tested against measurement."], "caution": "The crystal's structure or ground state is in some doubt; see the notes after the results.", "structure": {"cell": {"a": 5.909, "b": 10.211, "c": 4.744}, "sites": [["Hf", "4c", 0, 0.166, 0.25], ["Ti", "8g", 0.2345, 0.4191, 0.25], ["Al", "4c", 0, 0.6664, 0.25]], "relaxed_in": "r²SCAN", "starting_structure": "a calculated one from the Open Quantum Materials Database"}, "values": {"unscreened_plasma_energy_of_free_electrons_eV": 1.6, "least_unscreened_plasma_energy_over_polarisations_eV": 1.44, "polarisation_of_plasmon_and_onset": "along c", "lowest_plasmon_eV": 16.28, "interband_onset_eV": null, "reflectance_percent": {"450 nm": 53, "550 nm": 55, "633 nm": 54, "650 nm": 54}, "permittivity_at_633_nm": {"ε1": 3.2, "ε2": 23}, "interband_ε2": {"0.5 eV": 90, "0.75 eV": 57, "1 eV": 41, "1.25 eV": 34, "1.5 eV": 25, "2 eV": 23, "3 eV": 16, "5 eV": 7.4}, "colour_CIELAB": {"L*": 79, "a*": -1, "b*": 1, "C*": 1}, "sunlight_absorbed_by_an_opaque_piece_percent": 42, "daylight_through_a_10_nm_film_percent": 20, "width_of_hyperbolic_range_eV": 0.0, "absorption_of_a_small_sphere_in_water_um2_per_um3": {"400 to 700 nm": 13, "700 to 1350 nm": 4.9}, "mean_interband_ε2_from_800_to_2500_nm": 46}, "ground_state": {"method": "r²SCAN", "program": "dft", "energy_above_hull_meV_per_atom": 14, "magnetic_order": "antiferromagnetic", "kind_of_order_is_decided_in_this_method": false}, "notes_on_the_results": {"notes": ["The free electrons' plasma energy is 1.60 eV (1.4 along a, 1.6 along b and 1.8 along c). The plasmon is given for light polarised along c, where the crystal conducts best. That polarisation's ε₁ first rises through zero at 1.04 eV, but with an ε₂ of 37 that is too damped to count as a plasmon. The lowest zero that is sharp, or has little loss, is the plasmon at 16.28 eV.", "For light polarised along c, the ε₂ of the transitions between bands is already over 1 at 0.3 eV, the lowest energy that is looked at, so no onset is given. A clear window, in which it stays under 1 just above the plasmon, is looked for only where the plasmon lies under 5 eV.", "At 633 nm, depending on the polarisation, it reflects 55% along a, 54% along b and 53% along c, a contrast of 2 points.", "The absorption of a small sphere of it in water has no strong, clear peak between 0.5 and 5 eV, but rises to 66 μm² per μm³ by 5 eV. The sphere's plasmon needs ε₁ near −3.5 and a small ε₂.", "From 0.44 eV to 1.04 eV, ε₁ is negative for one polarisation and positive for another, and that is the widest of several such stretches. But to count as hyperbolic it has to be larger in size than ε₂ in both, and no such range is 0.05 eV wide. Within that stretch it comes nearest at 0.76 eV, where ε is 11 + 59i along a, 5.0 + 56i along b and −9.9 + 56i along c.", "The remaining notes are on the crystal's structure and ground state.", "The magnetic order is undecided, since the lowest states are too close to rank with confidence. Only some starts reach its moments, and DFT often gives such a metal moments that the real one lacks, so this one's may not be real."]}, "run_times": {"this_property": ["r²SCAN single point with independent-particle optics (8 atoms, 672 k-points, 336-point k-mesh for the optics, 127 bands, k·p interpolation between the k-points, spin-polarised): 82 s on 16 vCPUs (AMD EPYC)."]}}